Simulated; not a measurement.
{"formula": "MgSc2Se4", "space_group": "Fd-3m", "property": "electric field gradients and quadrupole couplings", "method": {"name": "r²SCAN", "program": "dft", "known_error": "In our tests on 74 crystals, 83 quadrupole couplings of various elements lay typically 10% from the measured ones, and within 25% four times in five, though small ones can be far off."}, "notes": ["The gradients are for atoms at rest. Vzz is the tensor's principal value of largest size. A coupling is the size of eQVzz/h, for the isotope's tabulated quadrupole moment Q (Stone, IAEA, INDC(NDS)-0833, 2021).", "The remaining notes are on the crystal's structure and ground state.", "The gap in r²SCAN is typically 20 to 30% too narrow, by our tests."], "caution": "The crystal's structure or ground state is in some doubt; see the notes after the results.", "structure": {"origin_choice": 2, "cell": {"a": 11.176}, "sites": [["Mg", "8a", 0.125, 0.125, 0.125], ["Sc", "16d", 0.5, 0.5, 0.5], ["Se", "32e", 0.2575, 0.2575, 0.2575]], "relaxed_in": "r²SCAN", "starting_structure": "a calculated one from the Materials Project"}, "values": {"sites": {"Mg": {"Vzz_1e21_V_per_m2": 0.0}, "Sc": {"Vzz_1e21_V_per_m2": 0.23, "asymmetry": 0.0, "Vzz_axis": "along ⟨111⟩", "isotope": "45Sc", "quadrupole_coupling_size_MHz": 1.2, "highest_NQR_line_MHz": 0.258}, "Se": {"Vzz_1e21_V_per_m2": 3.91, "asymmetry": 0.0}}}, "ground_state": {"method": "r²SCAN", "program": "dft", "energy_above_hull_meV_per_atom": 0, "magnetic_order": "none"}, "notes_on_the_results": {"notes": ["Among the atoms of Sc, Vzz lies along 4 different directions.", "The remaining notes are on the crystal's structure and ground state.", "Learned potentials relaxed some other structures of this formula and put them higher, and DFT didn't calculate them, so one may still be lower."]}, "run_times": {"this_property": ["r²SCAN single point with electric field gradients (14 atoms, 5×5×5 k-mesh): 10 s on 4 vCPUs (AMD EPYC)."]}}